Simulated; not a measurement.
{"material": "amorphous Zr₀.₆Lu₀.₄O₁.₅₄N₀.₁₇ on 4H-SiC", "family": "amorphous insulators on GaN and silicon carbide", "design": {"channel": "4H-SiC", "host": "Zr", "guest": "Lu", "share": 0.4, "nitrogen": 0.1}, "what": "one cell of amorphous Zr₀.₆Lu₀.₄O₁.₅₄N₀.₁₇", "formula": "Lu14Zr21N6O54", "method": "Quenched from the melt with the learned potential PET-MAD, which also gave the vibrations, and relaxed with its cell in r²SCAN (our DFT code). The gap with vibrations is from one snapshot, so its difference from the gap at rest is noisy. A gap is at Γ. It passes over one filled level for every 20 anions, and up to as many empty ones that are spread over fewer than ten atoms. The optical permittivity is from r²SCAN in VASP.", "check_against_measurements": {"summary": "Barriers for holes were compared with 18 photoemission values from three groups, mostly of simple oxides on GaN. A change of insulator within one group's values was 0.63 eV off, against 1.03 eV for predicting no change, but among the metal oxides alone it was hardly better than predicting no change. Barriers for electrons failed the same check (1.6 eV off, no better than no change), and oxynitrides, the interface's own dipole and the other properties are unchecked.", "properties": {"barrier for holes": {"bar": "missed, with an error in a change of 0.63 eV, where 0.5 was allowed and predicting no change gives 1.03", "least_change_taken_as_resolved": "0.65 eV"}}, "failed": {"barrier for electrons": "an error in a change of 1.63 eV, against a bar of 0.50 and 1.60 for predicting no change"}}, "known_limit": "Against 12 measured cases on GaN and SiC, ten of this method's conduction edges were within about 0.8 eV, as often high as low. MgO's was about 3 eV too low, and that of an oxide of Al and Ti 1.5 eV too high. So a change in the barrier for electrons between insulators was no better than predicting none.", "caveats": ["By our own rule, a cell is partly crystallised if its cations' strongest Bragg peak is over half a perfect crystal's. Glassy ones have 0.15 to 0.4 of it, and some lie between.", "The hybrid's gaps of these glasses can miss those of real films by about 2 eV either way. Silica's is 9.9 eV against a measured 8.9 (Afanas'ev and Stesmans, 2000), and MgO's barriers on GaN are 2.3 eV for holes and 0.1 for electrons, against a measured 1.2 and 2.8 (Supardan and colleagues, 2019)."], "quench_ps": 13.8, "partly_crystallised": true, "density_g_cm3": 7.159, "optical_permittivity_zz": 4.602, "gap_ev": {"r2scan": 3.705, "hse06": 4.67, "dielectric_dependent_pbe0": 5.141, "dielectric_dependent_pbe0_with_vibrations": 4.947}, "cations": {"Lu": {"anions_around": 6.786, "median_bond_angstrom": 2.267}, "Zr": {"anions_around": 6.571, "median_bond_angstrom": 2.156}}, "largest_force_left_ev_angstrom": 0.028, "structure_from_learned_potential": {"lattice_angstrom": [[10.713, 0.0, 0.0], [0.0, 10.713, 0.0], [0.0, 0.0, 10.713]], "sites_fractional": [["Lu", 0.5809, 0.7815, 0.3977], ["O", 0.7467, 0.7889, 0.2673], ["Zr", 0.2481, 0.7904, 0.8956], ["Lu", 0.7122, 0.639, 0.6786], ["O", 0.5749, 0.2999, 0.7972], ["Lu", 0.2091, 0.7906, 0.3905], ["Lu", 0.3676, 0.2835, 0.1438], ["O", 0.9322, 0.6546, 0.7686], ["O", 0.3982, 0.1285, 0.2812], ["O", 0.7378, 0.4512, 0.0145], ["O", 0.5465, 0.6193, 0.2816], ["O", 0.7377, 0.1303, 0.0199], ["O", 0.3829, 0.4714, 0.0424], ["Zr", 0.0451, 0.9471, 0.1386], ["O", 0.6997, 0.4275, 0.2721], ["Zr", 0.5478, 0.7835, 0.9158], ["O", 0.5722, 0.6436, 0.0399], ["Lu", 0.2346, 0.4571, 0.4045], ["O", 0.5546, 0.2804, 0.061], ["N", 0.5997, 0.2943, 0.5213], ["O", 0.3966, 0.1328, 0.5266], ["Zr", 0.8899, 0.7935, 0.8986], ["O", 0.8705, 0.2816, 0.5348], ["Zr", 0.2248, 0.4804, 0.9038], ["Zr", 0.2233, 0.1257, 0.8864], ["Zr", 0.8765, 0.1568, 0.3908], ["O", 0.224, 0.6337, 0.0229], ["Zr", 0.7243, 0.9821, 0.1695], ["N", 0.7148, 0.8074, 0.8093], ["N", 0.7126, 0.1446, 0.2776], ["O", 0.21, 0.2951, 0.988], ["Zr", 0.0477, 0.3054, 0.6153], ["O", 0.9231, 0.2621, 0.246], ["O", 0.5827, 0.9461, 0.0295], ["Lu", 0.3793, 0.9717, 0.6481], ["O", 0.2059, 0.9818, 0.2315], ["N", 0.3796, 0.8079, 0.0377], ["N", 0.2271, 0.6417, 0.7758], ["O", 0.565, 0.9498, 0.2776], ["Zr", 0.2423, 0.1256, 0.4116], ["O", 0.0538, 0.4834, 0.0015], ["O", 0.3957, 0.4573, 0.5377], ["Lu", 0.4186, 0.289, 0.6456], ["O", 0.8647, 0.9357, 0.0323], ["O", 0.7024, 0.0946, 0.7614], ["Lu", 0.0662, 0.9843, 0.6258], ["O", 0.9223, 0.9568, 0.7799], ["O", 0.0069, 0.4949, 0.2325], ["Zr", 0.7221, 0.2823, 0.6708], ["O", 0.1916, 0.2888, 0.2621], ["O", 0.0646, 0.0804, 0.9973], ["O", 0.0775, 0.8173, 0.9973], ["Lu", 0.8936, 0.83, 0.4023], ["O", 0.2313, 0.6095, 0.2605], ["O", 0.7549, 0.7743, 0.5359], ["O", 0.4195, 0.8164, 0.7766], ["O", 0.0406, 0.7826, 0.2592], ["Zr", 0.39, 0.6448, 0.1544], ["O", 0.4142, 0.4019, 0.3031], ["Zr", 0.0638, 0.637, 0.1308], ["O", 0.8814, 0.6702, 0.047], ["O", 0.0543, 0.1327, 0.4729], ["O", 0.0798, 0.4344, 0.7594], ["O", 0.9124, 0.9928, 0.2699], ["Zr", 0.7359, 0.9371, 0.6588], ["Zr", 0.0554, 0.3392, 0.1382], ["O", 0.5597, 0.6229, 0.5377], ["Lu", 0.7227, 0.6013, 0.164], ["Zr", 0.0842, 0.6208, 0.643], ["O", 0.364, 0.0936, 0.0278], ["Lu", 0.5521, 0.133, 0.9208], ["O", 0.3674, 0.4368, 0.7814], ["Lu", 0.9, 0.4406, 0.8771], ["Lu", 0.5546, 0.1149, 0.4083], ["O", 0.2207, 0.2905, 0.529], ["O", 0.3857, 0.8017, 0.2951], ["Zr", 0.5546, 0.4564, 0.4072], ["N", 0.2345, 0.9556, 0.5085], ["O", 0.5463, 0.6103, 0.7947], ["O", 0.3892, 0.1269, 0.7823], ["O", 0.2037, 0.9467, 0.7935], ["O", 0.5708, 0.9503, 0.5527], ["O", 0.7661, 0.4575, 0.7229], ["Zr", 0.4032, 0.9564, 0.1688], ["O", 0.0354, 0.7822, 0.542], ["O", 0.9141, 0.2827, 0.0141], ["O", 0.8946, 0.254, 0.7764], ["Zr", 0.8886, 0.1137, 0.9054], ["Zr", 0.7456, 0.2918, 0.1402], ["Lu", 0.5508, 0.4526, 0.929], ["O", 0.2566, 0.6505, 0.5286], ["O", 0.8572, 0.9985, 0.5225], ["O", 0.1204, 0.1649, 0.7312], ["O", 0.0604, 0.4816, 0.5209], ["Zr", 0.3943, 0.5976, 0.6663]]}, "structure_after_r2scan": {"lattice_angstrom": [[10.906, 0.06, -0.138], [0.06, 10.913, 0.02], [-0.138, 0.02, 10.357]], "sites_fractional": [["Lu", 0.5839, 0.7842, 0.3963], ["O", 0.7453, 0.7911, 0.2617], ["Zr", 0.2446, 0.788, 0.8944], ["Lu", 0.7074, 0.64, 0.6784], ["O", 0.5755, 0.3, 0.7945], ["Lu", 0.212, 0.7946, 0.3912], ["Lu", 0.3691, 0.2818, 0.1425], ["O", 0.9279, 0.6497, 0.7693], ["O", 0.3986, 0.126, 0.2811], ["O", 0.7374, 0.4522, 0.0125], ["O", 0.549, 0.6205, 0.2798], ["O", 0.7395, 0.131, 0.0199], ["O", 0.3826, 0.4745, 0.0427], ["Zr", 0.0445, 0.9434, 0.1373], ["O", 0.6979, 0.4298, 0.2726], ["Zr", 0.5449, 0.7828, 0.9119], ["O", 0.5717, 0.6441, 0.0368], ["Lu", 0.2242, 0.4615, 0.3989], ["O", 0.554, 0.2806, 0.0618], ["N", 0.5947, 0.2966, 0.5153], ["O", 0.3974, 0.1344, 0.5278], ["Zr", 0.8901, 0.7892, 0.9018], ["O", 0.8681, 0.2786, 0.5316], ["Zr", 0.2233, 0.4806, 0.9039], ["Zr", 0.2228, 0.1252, 0.8896], ["Zr", 0.8783, 0.153, 0.39], ["O", 0.2211, 0.634, 0.0237], ["Zr", 0.7245, 0.9824, 0.1652], ["N", 0.7135, 0.8062, 0.8118], ["N", 0.7147, 0.143, 0.2788], ["O", 0.2123, 0.2948, 0.9886], ["Zr", 0.0462, 0.3041, 0.612], ["O", 0.9212, 0.2712, 0.2518], ["O", 0.5824, 0.9475, 0.0197], ["Lu", 0.3806, 0.9753, 0.651], ["O", 0.2089, 0.9723, 0.2276], ["N", 0.3812, 0.805, 0.036], ["N", 0.2235, 0.6391, 0.775], ["O", 0.5676, 0.9529, 0.2751], ["Zr", 0.2426, 0.1295, 0.4124], ["O", 0.0541, 0.4799, 0.0073], ["O", 0.3958, 0.4625, 0.5355], ["Lu", 0.4181, 0.2936, 0.6439], ["O", 0.8653, 0.9341, 0.0317], ["O", 0.7087, 0.0975, 0.7594], ["Lu", 0.0662, 0.9857, 0.6271], ["O", 0.9207, 0.9524, 0.7808], ["O", 0.0529, 0.4817, 0.2494], ["Zr", 0.721, 0.2857, 0.6669], ["O", 0.1946, 0.2697, 0.2601], ["O", 0.0621, 0.0849, 0.0033], ["O", 0.0761, 0.8156, 0.9934], ["Lu", 0.8939, 0.8314, 0.402], ["O", 0.2384, 0.6234, 0.2635], ["O", 0.7551, 0.776, 0.5354], ["O", 0.412, 0.806, 0.7663], ["O", 0.0406, 0.7801, 0.2625], ["Zr", 0.3918, 0.6437, 0.1559], ["O", 0.4062, 0.4107, 0.2971], ["Zr", 0.0708, 0.6298, 0.1376], ["O", 0.887, 0.6649, 0.0553], ["O", 0.0566, 0.1367, 0.4748], ["O", 0.0797, 0.4325, 0.7614], ["O", 0.9149, 0.9926, 0.2697], ["Zr", 0.7402, 0.9366, 0.6617], ["Zr", 0.0582, 0.3288, 0.1378], ["O", 0.5561, 0.6262, 0.5349], ["Lu", 0.7215, 0.6013, 0.1625], ["Zr", 0.0785, 0.6184, 0.6412], ["O", 0.3665, 0.0928, 0.0289], ["Lu", 0.5527, 0.1352, 0.9199], ["O", 0.3676, 0.441, 0.7835], ["Lu", 0.8992, 0.4406, 0.8755], ["Lu", 0.5554, 0.1137, 0.4099], ["O", 0.2211, 0.2939, 0.5308], ["O", 0.3921, 0.8046, 0.3035], ["Zr", 0.5478, 0.4603, 0.4062], ["N", 0.2333, 0.9598, 0.5116], ["O", 0.5453, 0.6102, 0.7925], ["O", 0.385, 0.1335, 0.7837], ["O", 0.2073, 0.9502, 0.8], ["O", 0.5717, 0.9517, 0.5573], ["O", 0.7621, 0.4585, 0.7161], ["Zr", 0.4024, 0.9552, 0.1702], ["O", 0.0366, 0.7846, 0.5469], ["O", 0.9106, 0.2836, 0.0144], ["O", 0.894, 0.2569, 0.7748], ["Zr", 0.8866, 0.1148, 0.9026], ["Zr", 0.7469, 0.2934, 0.1426], ["Lu", 0.5474, 0.4525, 0.9283], ["O", 0.2449, 0.6434, 0.5251], ["O", 0.862, 0.9961, 0.5238], ["O", 0.1138, 0.1635, 0.7339], ["O", 0.0549, 0.4786, 0.519], ["Zr", 0.3897, 0.6005, 0.6657]]}, "run_times": ["r²SCAN and HSE06 on the channel's crystal in our DFT code (8 atoms): 8 s on 16 vCPUs (Intel Xeon).", "melt, quench and vibrations of the glass with PET-MAD, 6 runs (95 atoms): 1,114 to 2,303 s each on 4 vCPUs (AMD EPYC, Intel Xeon).", "r²SCAN relaxation of the glass in our DFT code, 6 runs (95 atoms): 210 to 683 s each on 16 vCPUs (Intel Xeon).", "levels of the glass in our DFT code, once with HSE06 and twice with dielectric-dependent PBE0, 6 runs (95 atoms): 514 to 1,696 s each on 16 vCPUs (Intel Xeon).", "melt and quench of the insulator on the channel with PET-MAD, 10 runs (274 atoms): 1,261 to 1,899 s each on 16 vCPUs (AMD EPYC).", "r²SCAN relaxation of the stack in our DFT code, 10 runs (370 atoms): 257 to 651 s each on 16 vCPUs (Intel Xeon)."]}